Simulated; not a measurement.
{"formula": "Sr5Ga6", "space_group": "Cmmm", "property": "optical response and colour of a metal", "method": {"name": "r²SCAN", "program": "dft", "known_error": "In our tests on 21 metals, its reflectance near 633 nm missed the measured one by 4 percentage points in the median, but by 19 to 28 in copper, TiN and AuAl₂, and in an earlier test by 38 in VN."}, "notes": ["The spectrum is that of independent particles, without local fields or spin–orbit coupling. The free electrons' damping isn't calculated, but taken as 0.1 eV. The transitions between bands are smeared by 0.1 eV, and their lifetimes, which would smooth peaks and dips, are left out.", "A reflectance is a flat surface's at normal incidence, and the colour is that of its mirror reflection in daylight. They and ε are means over polarisations. The film is free-standing and has that mean ε, and the sunlight is AM1.5G. The sphere is far smaller than the wavelength, and a value for a range is a mean over photon energy.", "The lowest plasmon is taken as the first energy at which ε₁ rises through zero with an ε₂ under 2, or under 5 if that zero is sharp. The strongest peak of energy loss can lie far higher. Over 8 eV ε₁ often grazes zero, so the plasmon can be many eV wide, and another zero could have counted. Its energy hasn't been tested against measurement."], "caution": "The crystal's structure or ground state is in some doubt; see the notes after the results.", "structure": {"cell": {"a": 4.366, "b": 31.301, "c": 4.792}, "sites": [["Sr", "2a", 0, 0, 0], ["Sr", "4i", 0, 0.3869, 0], ["Sr", "4j", 0, 0.1962, 0.5], ["Ga", "4i", 0, 0.2714, 0], ["Ga", "4j", 0, 0.0825, 0.5], ["Ga", "4j", 0, 0.4601, 0.5]], "relaxed_in": "r²SCAN", "starting_structure": "a calculated one from the Alexandria database"}, "values": {"unscreened_plasma_energy_of_free_electrons_eV": 2.54, "least_unscreened_plasma_energy_over_polarisations_eV": 1.6, "polarisation_of_plasmon_and_onset": "along a", "lowest_plasmon_eV": 10.86, "interband_onset_eV": null, "reflectance_percent": {"450 nm": 44, "550 nm": 43, "633 nm": 46, "650 nm": 47}, "permittivity_at_633_nm": {"ε1": -0.87, "ε2": 13}, "interband_ε2": {"0.5 eV": 25, "0.75 eV": 23, "1 eV": 14, "1.25 eV": 18, "1.5 eV": 19, "2 eV": 12, "3 eV": 8.5, "5 eV": 5.4}, "plasmonic_quality_−ε1/ε2_at_633_nm": 0.07, "colour_CIELAB": {"L*": 72, "a*": 3, "b*": 0, "C*": 3}, "sunlight_absorbed_by_an_opaque_piece_percent": 53, "daylight_through_a_10_nm_film_percent": 37, "width_of_hyperbolic_range_eV": 0.0, "absorption_of_a_small_sphere_in_water_um2_per_um3": {"400 to 700 nm": 21, "700 to 1350 nm": 7.0}, "mean_interband_ε2_from_800_to_2500_nm": 19}, "ground_state": {"method": "r²SCAN", "program": "dft", "energy_above_hull_meV_per_atom": 18, "magnetic_order": "none"}, "notes_on_the_results": {"notes": ["The free electrons' plasma energy is 2.54 eV (3.2 along a, 1.6 along b and 2.6 along c). The plasmon is given for light polarised along a, where the crystal conducts best. That polarisation's ε₁ first rises through zero at 0.70 eV, but with an ε₂ of 29 that is too damped to count as a plasmon. The lowest zero that is sharp, or has little loss, is the plasmon at 10.86 eV.", "Up to 8 eV, the mean ε₂ of the transitions between bands has a local peak of 20 at 1.4 eV. For light polarised along a, the ε₂ of the transitions between bands is already over 1 at 0.3 eV, the lowest energy that is looked at, so no onset is given. A clear window, in which it stays under 1 just above the plasmon, is looked for only where the plasmon lies under 5 eV.", "At 633 nm, by axis, ε is −3.4 + 15i along a, −2.7 + 16i along b and 3.5 + 7.7i along c. Depending on the polarisation, it reflects 54% along a, 53% along b and 32% along c, a contrast of 22 points.", "The absorption of a small sphere of it in water has no strong, clear peak between 0.5 and 5 eV, but rises to 89 μm² per μm³ by 5 eV. The sphere's plasmon needs ε₁ near −3.5 and a small ε₂.", "From 1.38 eV to 5.52 eV, ε₁ is negative for one polarisation and positive for another, and that is the widest of several such stretches. But to count as hyperbolic it has to be larger in size than ε₂ in both, and no such range is 0.05 eV wide. Within that stretch it comes nearest at 3.62 eV, where ε is −3.0 + 5.7i along a, 1.7 + 7.8i along b and 3.3 + 6.3i along c.", "The remaining notes are on the crystal's structure and ground state.", "Learned potentials relaxed some other structures of this formula and put them higher, and DFT didn't calculate them, so one may still be lower."]}, "run_times": {"this_property": ["r²SCAN single point with independent-particle optics (11 atoms, 200 k-points, 181 bands, k·p interpolation between the k-points): 3.2 min on 4 vCPUs (AMD EPYC)."]}}